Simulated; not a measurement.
{"formula": "GaRhTaO6", "space_group": "P4_2nm", "property": "orbital make-up of the electronic states", "method": {"name": "r²SCAN, with Löwdin's projections of the states", "program": "our DFT code", "known_error": "In our tests on 61 crystals, our DFT code and VASP agreed within 0.05 eV on a centre and 1 point on a share nine times in ten, but another choice of orbitals often changes a share by 10 to 60% of itself, and typically moves a centre by 0.1 eV, or by 0.3 for an early metal's d and 0.7 for a metal's p."}, "notes": ["Our DFT code projects the states on free atoms' orbitals, made orthogonal by Löwdin's method, and our own script averages over energy, so counts and shares are approximate.", "A shell's centre is the mean energy of the middle 80% of its filled states, over all its element's atoms, and its marks are the means around their 10% and 90% points. Its count includes its share of the bonds, so a formally empty shell has one too.", "What a shell has below the lowest energy that is counted, as in the 2s bands of N, O and F, is left out, so its count can be short.", "Energies are from the valence-band top, and states are counted down to −12 eV, or −17 for Ga 4s. A shell may have gaps between its marks, so its centre is a mean and needn't be a level. Weight in a distant band can pull a mark far out, and the centre too.", "The shares of the highest filled and the lowest empty state are means over any states that are degenerate with them. Those within 0.3 eV can differ, since a flatter band nearby can outweigh that state.", "The rest of the states lies in shells that aren't named, such as most elements' outer s, or in no orbital, as between the atoms. Most metals' empty p shells aren't projected on, so their neighbours' counts and shares take in part of that weight.", "These states are calculated without spin–orbit coupling, which would split Ta 5d.", "The remaining notes are on the crystal's structure and ground state.", "The magnetic orders were compared without spin–orbit coupling, which is strong on Rh, and can change which is lowest.", "r²SCAN can choose the wrong magnetic order, or give one to a crystal that really has none."], "caution": "The crystal's structure or ground state is in some doubt; see the notes after the results.", "values": {"filled_shells": {"Ga 4s": {"electrons_per_atom": 0.5, "centre_eV": -6.84, "lower_mark_eV": -7.9, "upper_mark_eV": -2.7}, "Ga 4p": {"electrons_per_atom": 0.7, "centre_eV": -5.08, "lower_mark_eV": -6.8, "upper_mark_eV": -2.1}, "Rh 4d": {"electrons_per_atom": 6.9, "centre_eV": -3.26, "lower_mark_eV": -6.5, "upper_mark_eV": -0.5}, "Ta 5d": {"electrons_per_atom": 2.3, "centre_eV": -4.8, "lower_mark_eV": -7.0, "upper_mark_eV": -2.3}, "O 2p": {"electrons_per_atom": 4.9, "centre_eV": -3.67, "lower_mark_eV": -6.5, "upper_mark_eV": -1.3}}, "shares_within_0.3_eV_of_the_valence_band_top_percent": {"Rh 4d": 51, "O 2p": 45, "Ta 5d": 2, "Ga 4p": 1, "the rest": 2}, "shares_within_0.3_eV_of_the_conduction_band_bottom_percent": {"Rh 4d": 54, "O 2p": 41, "Ta 5d": 3, "the rest": 1}, "shares_of_the_highest_filled_state_percent": {"O 2p": 49, "Rh 4d": 48, "Ta 5d": 1, "the rest": 1}, "shares_of_the_lowest_empty_state_percent": {"Rh 4d": 57, "O 2p": 36, "Ta 5d": 5, "Ga 4p": 1, "the rest": 2}}, "structure": {"cell": {"a": 4.605, "c": 9.118}, "sites": [["Ga", "2a", 0, 0, 0], ["Rh", "2a", 0, 0, 0.3331], ["Ta", "2a", 0, 0, 0.6615], ["O", "4c", 0.1948, 0.1948, 0.1665], ["O", "4c", 0.1981, 0.1981, 0.8322], ["O", "4c", 0.2012, 0.2012, 0.5035]], "relaxed_in": "r²SCAN", "starting_structure": "a calculated one from the Alexandria database"}, "ground_state": {"method": "r²SCAN", "program": "our DFT code", "energy_above_hull_meV_per_atom": 79, "magnetic_order": "antiferromagnetic"}, "notes_on_the_results": {"notes": ["The remaining notes are on the crystal's structure and ground state.", "Without a U, the gap in r²SCAN of a compound with moments on an open d shell can be several times too narrow."]}, "run_times": {"this_property": ["Our DFT code, r²SCAN single point with density of states (36 atoms, 5×5×5 k-mesh, 9×9×9 k-mesh for the density of states, spin-polarised): 2.0 min on 16 vCPUs (AMD EPYC)."]}}